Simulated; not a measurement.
{"formula": "Sc8C3S4F", "space_group": "R-3m", "property": "plasma frequency and Fermi velocity", "method": {"name": "r²SCAN", "program": "The DFT code and BoltzTraP2 26.3.1", "known_error": "In our tests on 28 metals, its plasma frequencies missed the measured ones by 13% in the median and were mostly too high, most of all in the magnets Fe and FeSn, at 1.7 and 2.6 times the measured."}, "notes": ["BoltzTraP2 interpolated the bands from 231 irreducible k-points. The sums over the Fermi surface are at 300 K, without spin–orbit coupling. The plasma frequency is Drude's, unscreened. All electrons are taken to have one mean free path λ, which isn't calculated. Correlations that make electrons heavier are left out."], "structure": {"cell": {"a": 6.938, "c": 17.52}, "sites": [["Sc", "6c", 0, 0, 0.2364], ["Sc", "18h", 0.156, 0.844, 0.0951], ["C", "9d", 0.5, 0, 0.5], ["S", "3a", 0, 0, 0], ["S", "9e", 0.5, 0, 0], ["F", "3b", 0, 0, 0.5]], "relaxed_in": "r²SCAN", "starting_structure": "a calculated one from the Alexandria database"}, "values": {"plasma_frequency_eV": 3.17, "rms_fermi_velocity_1e5_m_per_s": 4.48, "resistivity_times_mean_free_path_1e-16_ohm_m2": 24.3, "lowest_plasma_frequency_eV": 3.07, "highest_plasma_frequency_eV": 3.35, "resistivity_times_mean_free_path_along_best_axis_1e-16_ohm_m2": 21.2, "resistivity_times_mean_free_path_along_worst_axis_1e-16_ohm_m2": 26.2}, "ground_state": {"method": "r²SCAN", "program": "dft", "energy_above_hull_meV_per_atom": 45, "magnetic_order": "none"}, "notes_on_the_results": {"notes": ["The plasma frequency is 3.07 eV in the ab plane and 3.35 along c, with a root mean square of 3.17. On their own k-mesh, these sums have 0.29 states per eV and atom at the Fermi level.", "The resistivity times λ is 26.2 × 10⁻¹⁶ Ω m² in the ab plane and 21.2 along c, with a harmonic mean of 24.3."]}, "run_times": {"this_property": ["r²SCAN single point with band energies, 5 runs (16 atoms, 6×6×6 k-mesh): from 10 s (bands at 44 k-points) to 25 s (bands at 320 k-points) on 16 vCPUs (AMD EPYC), summing to 89 s.", "BoltzTraP2, band interpolation and Boltzmann transport, 3 runs (16 atoms, 4 bands): from 2 s (111 irreducible k-points) to 3 s (231 irreducible k-points) on 4 vCPUs (AMD EPYC), summing to 8 s.", "Together these used 24 vCPU-minutes."]}}